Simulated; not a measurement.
{"formula": "Ba2NdRuO6", "space_group": "C2/m", "property": "band gap and magnetic moments under pressure", "method": {"name": "r²SCAN, from cells of slightly less and more volume with the shape and atoms relaxed, at 0 K", "program": "our DFT code", "known_error": "In our tests of r²SCAN on nine mostly stiff crystals without moments, the gap's dE/d ln V was on average 1.0 eV from the measured one and its dE/dP 7 meV per GPa, though a soft crystal's error per GPa can be many times that, and those tests say nothing of a magnet's slopes; none of those tests used our PAW files with 4f in the core."}, "notes": ["The remaining notes are on the crystal's structure and ground state.", "Nd is calculated as trivalent, with its 4f electrons held in the core, so their moment and levels are left out. Its PAW file is pslibrary's, regenerated with an added f projector that was set by agreement with VASP.", "r²SCAN can choose the wrong magnetic order, or give one to a crystal that really has none."], "caution": "Some of these results are doubtful; see the notes after them.", "values": {"gap_slope_with_pressure_meV_per_GPa": null, "gap_slope_with_log_volume_eV": null, "least_direct_gap_slope_with_log_volume_eV": null, "log_moment_slope_with_log_volume": null, "hydrostatic_bulk_modulus_GPa": null}, "structure": {"cell": {"a": 10.4, "b": 5.999, "c": 6.043, "beta": 125.31}, "sites": [["Ba", "4i", 0.2487, 0, 0.7468], ["Nd", "2a", 0, 0, 0], ["Ru", "2d", 0, 0.5, 0.5], ["O", "4i", 0.2716, 0, 0.228], ["O", "8j", 0.0227, 0.2699, 0.2951]], "relaxed_in": "r²SCAN", "starting_structure": "a calculated one from the Materials Project"}, "ground_state": {"method": "r²SCAN", "program": "our DFT code", "energy_above_hull_meV_per_atom": 0, "band_gap_eV": 1.07, "magnetic_order_without_4f_moments": "antiferromagnetic"}, "notes_on_the_results": {"notes": ["Under pressure the cell's shape doesn't follow smoothly, so the numbers that follow may be far off, and don't count as results. With 2% less and more volume (steps of 0.02 in ln V), and the shape and atoms relaxed, in the same magnetic order, the pressure changes by +5.67 and −7.62 GPa, which is a bulk modulus of 332 GPa. Each 1% of volume changes a by 0.20%, b by 0.32% and c by 1.17%, and the angles too. The r²SCAN gap changes by −3 meV when squeezed and by +15 meV when stretched. Those make no single slope. The squeezed side alone gives a dE/d ln V of 0.14 eV and the stretched side 0.73, and neither counts as a result. The least direct gap changes by −76 meV when squeezed and by +39 meV when stretched. Those make no single slope. The squeezed side alone gives a dE/d ln V of 3.82 eV and the stretched side 1.97, and neither counts as a result. The integral of the spin density's size, which is 0.30 μB per atom, changes by −0.14% when squeezed and by +0.43% when stretched, so d ln m/d ln V is 0.14.", "Its elastic constants didn't settle whether the structure is mechanically stable, and these results are for it with its symmetry kept.", "The remaining notes are on the crystal's structure and ground state.", "Without a U, the gap in r²SCAN of a compound with moments on an open d shell can be several times too narrow.", "The ground state leaves out spin–orbit coupling, which is strong on Ru, and can change or remove the moments, and with them the order and any gap."]}, "run_times": {"this_property": ["Our DFT code, r²SCAN relaxation in a fixed cell, 11 runs (20 atoms, 120 k-points, spin-polarised): from 57 s (4 steps) to 2.6 min (12 steps) on 16 vCPUs (AMD EPYC), summing to 17 min.", "Our DFT code, r²SCAN single point with band energies, 3 runs (20 atoms, 120 k-points, bands at 37 k-points, spin-polarised): 22 to 27 s each on 16 vCPUs (AMD EPYC), summing to 74 s.", "Together these used 4.9 vCPU-hours."]}}